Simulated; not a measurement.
{"formula": "Cr3Pt", "space_group": "Pm-3n", "property": "surface energy and work function", "of": {"face": "(1 1 0)", "termination": "half a plane of Cr, with Cr at 0.86 Å and Pt at 1.71 Å beneath it as cut"}, "method": {"name": "r²SCAN on a slab", "program": "dft", "known_error": "In our r²SCAN tests on four faces of Fe and Ni, work functions were 0.25 to 1.0 eV too low, and Fe's mean surface energy matched measurement; other magnets' are untested."}, "notes": ["The slab was started in the crystal's magnetic order, and no other was tried at the face.", "The surface stress is rough: in our test on one face of a metal, it went from 0.8 to 1.9 N/m with the mesh and the thickness.", "The moments are sizes, for each element's outermost atoms, however deep those lie. Each is within a sphere whose radius is about 0.4 of its atom's shortest bond, so a change in that bond at the face changes the value by that alone.", "The cut leaves half of one plane on each side, and a face that ends in a whole plane can have very different values.", "The cut breaks 42.8 Cr–Cr (2.41 to 2.96 Å) and 24.5 Cr–Pt (2.68 to 2.71 Å) bonds per nm², for the two new faces together.", "The slab is bare and stoichiometric. A learned potential (PET-OMat) chose its cut and starting positions, from which r²SCAN relaxed it. A reconstruction may have been missed, and no other thickness was tried.", "The values leave out spin–orbit coupling.", "The remaining notes are on the crystal's structure and ground state.", "r²SCAN puts the magnetic metals Cr, Fe and Co too low in energy beside many of their compounds, so one that has been made can seem unstable, most of all where that element is among its competing phases.", "r²SCAN can give a metal moments that are too large, or that the real one lacks, and can choose the wrong order.", "r²SCAN's large moments on Cr made several metals' volumes over 5% too large in our tests."], "caution": "The crystal's structure or ground state is in some doubt; see the notes after the results.", "structure": {"cell": {"a": 4.815}, "sites": [["Cr", "6c", 0.25, 0, 0.5], ["Pt", "2a", 0, 0, 0]], "relaxed_in": "r²SCAN", "starting_structure": "a measured one from the Crystallography Open Database", "slab": {"atoms": 48, "thickness_A": 10.2, "surface_cell": {"a": 4.81, "b": 13.59, "gamma": 89.6}}}, "values": {"surface_energy_J_per_m2": 2.14, "work_function_eV": 4.02, "tensile_surface_stress_averaged_over_directions_N_per_m": -0.6, "outer_atoms_move_out_from_slab_middle_A": {"Cr": {"least": -0.16, "greatest": -0.02}}, "moment_within_spheres_of_topmost_atoms_μB": {"Cr": 3.25}, "their_moment_within_spheres_in_the_crystal_μB": {"Cr": 2.64}}, "ground_state": {"method": "r²SCAN", "program": "dft", "energy_above_hull_meV_per_atom": 93, "magnetic_order": "antiferromagnetic"}, "notes_on_the_results": {"notes": ["Another cut of this face gives 2.12 J/m², as the mean of its two sides.", "The remaining notes are on the crystal's structure and ground state.", "Its volume ends 7% larger than in the measured structure from which it began, which is beyond the usual error.", "In its magnetic order, a distortion strains the crystal by up to 0.5% and shifts atoms by up to 0.02 Å, which is averaged out in the structure that is given."]}, "run_times": {"this_property": ["The learned potential PET-OMat, first guess at the structure, which DFT may not use (8 atoms): 7 s on 4 vCPUs (Intel Xeon).", "The learned potential PET-OMat, screening and relaxations of candidate slabs, 3 runs (at most 96 atoms): from 48 s (1 face) to 1.7 min (8 faces) on 16 vCPUs (Intel Xeon), summing to 3.5 min.", "r²SCAN relaxation in a fixed cell, 6 runs (spin-polarised, cell with vacuum): from 2.1 min (24 atoms, 48 k-points, 6 steps) to 7.2 min (64 atoms, 24 k-points, 6 steps) on 16 vCPUs (AMD EPYC), summing to 28 min.", "r²SCAN single point, 11 runs (spin-polarised): from 40 s (8 atoms, 1,536 k-points) to 4.2 min (48 atoms, 48 k-points, cell with vacuum) on 16 vCPUs (AMD EPYC), summing to 26 min.", "r²SCAN single point (64 atoms, 40 k-points, spin-polarised, cell with vacuum): 4.2 min on 32 vCPUs (AMD EPYC).", "Together these used 17 vCPU-hours.", "These runs were for 6 cuts of its faces together."]}}